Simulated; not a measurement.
{"formula": "TiFeNi2", "space_group": "P4/mmm", "property": "plasma frequency and Fermi velocity", "method": {"name": "r²SCAN", "program": "The DFT code and BoltzTraP2 26.3.1", "known_error": "In our tests on 28 metals, its plasma frequencies missed the measured ones by 13% in the median and were mostly too high, most of all in the magnets Fe and FeSn, at 1.7 and 2.6 times the measured."}, "notes": ["BoltzTraP2 interpolated the bands from 364 irreducible k-points. The sums over the Fermi surface are at 300 K, without spin–orbit coupling. The plasma frequency is Drude's, unscreened. All electrons are taken to have one mean free path λ, which isn't calculated. Correlations that make electrons heavier are left out.", "These are the figures of the magnetic order that is given, and can change much with that order.", "The remaining notes are on the crystal's structure and ground state.", "r²SCAN puts the magnetic metals Cr, Fe and Co too low in energy beside many of their compounds, so one that has been made can seem unstable, most of all where that element is among its competing phases.", "r²SCAN can give a metal moments that are too large, or that the real one lacks, and can choose the wrong order."], "values": {"plasma_frequency_eV": 3.74, "rms_fermi_velocity_1e5_m_per_s": 3.97, "resistivity_times_mean_free_path_1e-16_ohm_m2": 16.9, "lowest_plasma_frequency_eV": 3.66, "highest_plasma_frequency_eV": 3.89, "resistivity_times_mean_free_path_along_best_axis_1e-16_ohm_m2": 16.0, "resistivity_times_mean_free_path_along_worst_axis_1e-16_ohm_m2": 17.4, "spin_polarisation_of_current_percent": -42}, "structure": {"cell": {"a": 3.587, "c": 3.657}, "sites": [["Ti", "1a", 0, 0, 0], ["Fe", "1c", 0.5, 0.5, 0], ["Ni", "2e", 0, 0.5, 0.5]], "relaxed_in": "r²SCAN", "starting_structure": "a calculated one from the Alexandria database"}, "ground_state": {"method": "r²SCAN", "program": "dft", "energy_above_hull_meV_per_atom": 68, "magnetic_order": "ferrimagnetic"}, "notes_on_the_results": {"notes": ["The plasma frequency is 3.66 eV in the ab plane and 3.89 along c, with a root mean square of 3.74.", "The resistivity times λ is 17.4 × 10⁻¹⁶ Ω m² in the ab plane and 16.0 along c, with a harmonic mean of 16.9.", "The mean plasma frequency is 2.02 eV for the majority spin and 3.15 eV for the minority spin, which add in squares. In these sums the two spins have 0.02 and 0.37 states per eV and atom, with root-mean-square velocities of 8.56 and 3.45 × 10⁵ m/s. With one relaxation time, the current's spin polarisation is 42%, in favour of the minority spin."]}, "run_times": {"this_property": ["r²SCAN single point with band energies (4 atoms, 4,394 k-points, bands at 150 k-points, spin-polarised): 81 s on 4 vCPUs (Intel Xeon).", "r²SCAN single point with band energies, 2 runs (4 atoms, 4,394 k-points, spin-polarised): 13 s (bands at 320 k-points) and 14 s (bands at 364 k-points) on 16 vCPUs (AMD EPYC).", "BoltzTraP2, band interpolation and Boltzmann transport, 2 runs (4 atoms, 10 bands): 14 s (150 irreducible k-points) and 16 s (364 irreducible k-points) on 4 vCPUs (AMD EPYC).", "Together these used 15 vCPU-minutes."]}}